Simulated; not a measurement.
{"formula": "Mn3Fe2Sn(PO4)6", "space_group": "P1", "property": "band gap", "method": {"name": "HSE06, without phonons or spin–orbit coupling, but for the values that name the coupling", "program": "dft", "known_error": "In our tests on 44 magnetic insulators of 3d metals, HSE06 missed the measured gap, mostly an edge of absorption, by 0.7 eV on average, and was usually too wide."}, "notes": ["That is with the moments along c, and is only an estimate, since a magnet's band edges may be other states in the two methods.", "Coordinates of k are in the reciprocal axes of the conventional cell.", "The remaining notes are on the crystal's structure and ground state.", "r²SCAN+U can choose the wrong magnetic order, or give one to a crystal that really has none.", "With a U, an order of the d orbitals can distort a crystal far more than it really does."], "caution": "The crystal's structure or ground state is in some doubt; see the notes after the results.", "structure": {"cell": {"a": 8.415, "b": 8.421, "c": 8.567, "alpha": 118.83, "beta": 91.11, "gamma": 119.28}, "sites": [["Mn", "1a", 0, 0, 0], ["Mn", "1a", 0.2066, 0.5685, 0.7865], ["Mn", "1a", 0.4878, 0.9919, 0.5016], ["Fe", "1a", 0.3553, 0.2852, 0.6463], ["Fe", "1a", 0.8517, 0.2703, 0.1368], ["Sn", "1a", 0.708, 0.5683, 0.2863], ["P", "1a", 0.1024, 0.779, 0.5989], ["P", "1a", 0.3007, 0.4837, 0.0912], ["P", "1a", 0.3891, 0.065, 0.1806], ["P", "1a", 0.5964, 0.7832, 0.6908], ["P", "1a", 0.8154, 0.5042, 0.8973], ["P", "1a", 0.8917, 0.0899, 0.4058], ["O", "1a", 0.0303, 0.8888, 0.742], ["O", "1a", 0.0938, 0.2675, 0.5678], ["O", "1a", 0.1045, 0.2952, 0.0673], ["O", "1a", 0.1674, 0.6575, 0.639], ["O", "1a", 0.2423, 0.1096, 0.1489], ["O", "1a", 0.2662, 0.959, 0.5805], ["O", "1a", 0.2836, 0.4568, 0.897], ["O", "1a", 0.3394, 0.6947, 0.2505], ["O", "1a", 0.346, 0.845, 0.0178], ["O", "1a", 0.4041, 0.0932, 0.3733], ["O", "1a", 0.4316, 0.6047, 0.7117], ["O", "1a", 0.4618, 0.451, 0.1122], ["O", "1a", 0.54, 0.9124, 0.6589], ["O", "1a", 0.5915, 0.2435, 0.1983], ["O", "1a", 0.6173, 0.3444, 0.743], ["O", "1a", 0.6423, 0.6481, 0.526], ["O", "1a", 0.7324, 0.1038, 0.474], ["O", "1a", 0.7629, 0.9519, 0.8809], ["O", "1a", 0.8007, 0.4548, 0.0533], ["O", "1a", 0.8674, 0.8738, 0.3465], ["O", "1a", 0.8712, 0.7364, 0.9847], ["O", "1a", 0.9038, 0.1278, 0.2485], ["O", "1a", 0.9424, 0.5938, 0.3997], ["O", "1a", 0.9697, 0.4713, 0.8256]], "relaxed_in": "r²SCAN+U (U = 1.7 eV on Mn and 2.5 eV on Fe)", "starting_structure": "a calculated one from the Alexandria database"}, "values": {"band_gap_eV": 1.21, "gap_type": "direct", "valence_top_at": "zone-boundary point k = (0, 0.5, 0)", "conduction_bottom_at": "zone-boundary point k = (0, 0.5, 0)", "least_direct_gap_eV": 1.21, "band_gap_with_spin_orbit_eV": 1.21, "sizes_of_the_largest_moments_within_atomic_spheres_μB": {"Fe": 3.5, "Mn": 3.29}}, "ground_state": {"method": "r²SCAN+U", "program": "dft", "energy_above_hull_meV_per_atom": 70, "band_gap_eV": 0.63, "band_gap_with_spin_orbit_eV": 0.64, "magnetic_order": "ferrimagnetic", "kind_of_order_is_decided_in_this_method": false}, "notes_on_the_results": {"notes": ["Both edges belong to the minority spin.", "The valence bands are as high at Γ, to within 0.01 eV.", "Spin–orbit coupling doesn't change the gap in r²SCAN+U on this structure, and so is taken not to change HSE06's.", "The remaining notes are on the crystal's structure and ground state.", "The crystal's relaxation began in space group R3 with 36 atoms in the primitive cell, and didn't keep that symmetry.", "The magnetic order is undecided, since the lowest states are too close to rank with confidence."]}, "run_times": {"this_property": ["HSE06 single point with band energies (36 atoms, 3×3×3 k-mesh, bands at 7 k-points, spin-polarised): 2.9 min on 32 vCPUs (AMD EPYC)."]}}